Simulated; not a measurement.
{"formula": "Pb4V2O4(Se2O5)(SeO3)4", "space_group": "Fdd2", "property": "an insulator's quasiparticle gap, with spin–orbit coupling", "method": {"name": "G₀W₀ with spin–orbit coupling, starting from the crystal as relaxed in r²SCAN", "program": "dft", "run_in": "G₀W₀ with spin–orbit coupling", "as_run": ["G₀W₀ from r²SCAN, by the DFT code, on the structure that r²SCAN relaxed in the DFT code, with the screening's full dependence on frequency and without phonons. Each band edge is then moved as spin–orbit coupling moves it in r²SCAN."], "by_quantity": ["band gap, least direct gap: G₀W₀ from r²SCAN, plus r²SCAN's shift by spin–orbit coupling"], "in_general": "One step of many-body perturbation theory corrects the band edges, usually r²SCAN's. With elements beyond Ni, each then moves as spin–orbit coupling moves it in r²SCAN. Excitons and phonons are left out. On 23 heavy-atom crystals it missed measured gaps by 0.2 eV on average and 0.9 at worst, mostly too wide. Beyond those, CsF's was 0.8 too narrow. Those tests extrapolated the basis, where this calculation takes the DFT code's correction for it, and their errors needn't hold where compact d or f levels form a band edge. The DFT code calculates the quasiparticle levels, and r²SCAN's with and without the coupling. Our own scripts extrapolate the first in k-points, apply the DFT code's correction for the incomplete basis, interpolate them onto the crystal's denser bands, and add the coupling's effect.", "caveats": ["No parameter was fitted to measurement, but r²SCAN is G₀W₀'s usual start here because it came nearest to measured gaps in tests, which may have included this crystal."]}, "notes": ["G₀W₀ from r²SCAN, by the DFT code, on the structure that r²SCAN relaxed in the DFT code, with the screening's full dependence on frequency and without phonons. Each band edge is then moved as spin–orbit coupling moves it in r²SCAN."], "caution": "Some of these results are doubtful; see the notes after them.", "values": {"band_gap_by_G₀W₀_plus_r²SCAN's_shift_by_spin–orbit_coupling_in_eV": 4.13, "least_direct_gap_by_G₀W₀_plus_r²SCAN's_shift_by_spin–orbit_coupling_in_eV": 4.13, "excess_of_the_least_direct_gap_over_the_band_gap_by_G₀W₀_plus_r²SCAN's_shift_by_spin–orbit_coupling_in_eV": 0}, "structure": {"cell": {"a": 12.318, "b": 25.007, "c": 13.1}, "sites": [["Pb", "16b", 0.1047, 0.2106, 0], ["Pb", "16b", 0.1172, 0.1306, 0.7175], ["V", "16b", 0.11, 0.1324, 0.2564], ["Se", "16b", 0.0972, 0.0599, 0.9587], ["Se", "16b", 0.1075, 0.4495, 0.7252], ["Se", "16b", 0.1188, 0.0292, 0.5074], ["O", "8a", 0, 0, 0.4443], ["O", "16b", 0.0146, 0.4268, 0.5337], ["O", "16b", 0.0281, 0.404, 0.7908], ["O", "16b", 0.0458, 0.208, 0.5627], ["O", "16b", 0.046, 0.0582, 0.8387], ["O", "16b", 0.0598, 0.0564, 0.6112], ["O", "16b", 0.0636, 0.1671, 0.1602], ["O", "16b", 0.0692, 0.2251, 0.8038], ["O", "16b", 0.0723, 0.1563, 0.3949], ["O", "16b", 0.0737, 0.3296, 0.4644], ["O", "16b", 0.0858, 0.3698, 0.205]], "relaxed_in": "r²SCAN", "starting_structure": "a measured one from the Crystallography Open Database"}, "notes_on_the_results": {"notes": ["Band gap in G₀W₀, with spin–orbit coupling: 4.13 eV, direct, at Γ. Other k-points, in another valley or along a flat band, lie so near an edge in energy that whether the gap is direct is too close to tell. Taken at face value, the conduction band is about as high at the zone-boundary point k = (0, 1, 0) as at Γ. Here k is in the reciprocal axes of the conventional cell. Without the coupling the band gap is 4.16 eV. The steps and the error that follow are of that gap.", "In r²SCAN, G₀W₀'s two edge states lie 2.56 eV apart. With bare exact exchange in place of r²SCAN's exchange and correlation they would lie 13.5 eV apart, so screening takes back 9.3 eV. The quasiparticles' weights Z are 0.77 at the top and 0.72 at the bottom.", "Convergence: 8 k-points, with the screening and the empty bands cut off at 100 eV, give an unconverged 4.40 eV between the final edge states. Extrapolating the mesh, from 3 and 8 points, changes that by −0.01 eV. The DFT code's own correction for the incomplete basis, taken from two further runs on that finer mesh, one without it and one with it and with the program's own choice of bands and screening cutoff, changes those states' separation by −0.23 eV. The numerical error is about ±0.25 eV, mostly from the basis. That error's share from the basis isn't measured for this crystal, but is taken as 40% of the correction, and at least 0.25 eV.", "The compact d levels of V converge very slowly with the basis in GW, so where they form a band edge, the gap rests on the DFT code's correction for that basis, and may be off by a few tenths of an eV. But its accuracy isn't established for V, where the error may be larger."], "on_the_method": {"caveats": ["The compact d levels of V converge very slowly with the basis in GW, so where they form a band edge, the gap rests on the DFT code's correction for that basis, and may be off by a few tenths of an eV. But its accuracy isn't established for V, where the error may be larger.", "The numerical error is about ±0.25 eV, mostly from the basis. That error's share from the basis isn't measured for this crystal, but is taken as 40% of the correction, and at least 0.25 eV."], "uncertainty_of_the_calculation": {"band gap": "0.25 eV"}}}, "run_times": {"this_calculation": ["G₀W₀@r²SCAN quasiparticle energies with their ground state, 2 runs (66 atoms, 2,595 bands, 100 eV screening cutoff): 2.1 min (3 k-points) and 3.1 min (2×2×2 k-mesh) on 60 vCPUs (AMD EPYC).", "G₀W₀@r²SCAN quasiparticle energies without the basis correction, with their ground state (66 atoms, 2×2×2 k-mesh, 2,595 bands, 100 eV screening cutoff): 4.0 min on 60 vCPUs (Intel Xeon).", "G₀W₀@r²SCAN quasiparticle energies with the basis correction, with their ground state (66 atoms, 2×2×2 k-mesh, 1,610 bands, 101 eV screening cutoff): 2.0 min on 60 vCPUs (AMD EPYC).", "r²SCAN+SOC single point with band energies (66 atoms, 9 k-points, with a search for the band edges over many further k-points): 2.6 min on 16 vCPUs (AMD EPYC).", "Together these used 12 vCPU-hours."]}}